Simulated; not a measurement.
{"formula": "Mg2ZrPd", "space_group": "F-43m", "property": "optical response and colour of a metal", "method": {"name": "r²SCAN", "program": "dft", "known_error": "In our tests on 21 metals, its reflectance near 633 nm missed the measured one by 4 percentage points in the median, but by 19 to 28 in copper, TiN and AuAl₂, and in an earlier test by 38 in VN."}, "notes": ["The spectrum is that of independent particles, without local fields or spin–orbit coupling. The free electrons' damping isn't calculated, but taken as 0.1 eV. The transitions between bands are smeared by 0.1 eV, and their lifetimes, which would smooth peaks and dips, are left out.", "A reflectance is a flat surface's at normal incidence, and the colour is that of its mirror reflection in daylight. They and ε are means over polarisations. The film is free-standing and has that mean ε, and the sunlight is AM1.5G. The sphere is far smaller than the wavelength, and a value for a range is a mean over photon energy. The dip is the lowest clear local minimum from 390 to 750 nm, and its place is only rough."], "caution": "Some of these results are doubtful; see the notes after them.", "structure": {"cell": {"a": 6.663}, "sites": [["Mg", "4a", 0, 0, 0], ["Mg", "4c", 0.25, 0.25, 0.25], ["Zr", "4b", 0.5, 0.5, 0.5], ["Pd", "4d", 0.75, 0.75, 0.75]], "relaxed_in": "r²SCAN", "starting_structure": "a calculated one from the Open Quantum Materials Database"}, "values": {"unscreened_plasma_energy_of_free_electrons_eV": null, "lowest_plasmon_eV": null, "interband_onset_eV": null, "reflectance_percent": {"450 nm": 47, "550 nm": 58, "633 nm": 57, "650 nm": 55}, "permittivity_at_633_nm": {"ε1": 4.7, "ε2": 29}, "dip_in_reflectance": {"wavelength_nm": 700, "reflectance_percent": 50}, "interband_ε2": {"0.5 eV": 35, "0.75 eV": 30, "1 eV": 29, "1.25 eV": 40, "1.5 eV": 34, "2 eV": 30, "3 eV": 11, "5 eV": 12}, "colour_CIELAB": {"L*": 81, "a*": -3, "b*": 9, "C*": 9}, "sunlight_absorbed_by_an_opaque_piece_percent": 44, "daylight_through_a_10_nm_film_percent": 21, "absorption_of_a_small_sphere_in_water_um2_per_um3": {"400 to 700 nm": 17, "700 to 1350 nm": 4.1}, "mean_interband_ε2_from_800_to_2500_nm": 34}, "ground_state": {"method": "r²SCAN", "program": "dft", "energy_above_hull_meV_per_atom": 60, "magnetic_order": "none"}, "notes_on_the_results": {"notes": ["In this method it is a semimetal, whose few free carriers depend on how the Fermi level is smeared. Their plasma energy comes out about 1.3 eV, which is too rough to count as a value, and the plasmon gets none either.", "Up to 8 eV, the mean ε₂ of the transitions between bands has local peaks of 42 at 1.3 eV, 30 at 2.0 eV and 15 at 4.8 eV. It is already over 1 at 0.3 eV, the lowest energy that is looked at, so no onset is given.", "Between 0.5 and 5 eV, a small sphere of it in water absorbs with its most prominent peak at 3.39 eV, where its cross-section for each volume is 45 μm² per μm³ and ε is −0.63 + 6.9i. The sphere's plasmon needs ε₁ near −3.5 and a small ε₂.", "The remaining notes are on the crystal's structure and ground state.", "The ground state's bands, in r²SCAN, touch or overlap only slightly, and that functional can close a real gap."]}, "run_times": {"this_property": ["r²SCAN single point with independent-particle optics (4 atoms, 9×9×9 k-mesh, 59 bands, k·p interpolation between the k-points): 11 s on 4 vCPUs (AMD EPYC)."]}}